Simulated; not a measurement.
{"formula": "Sc2CoGaC", "space_group": "P4/mmm", "property": "Bader charges", "method": {"name": "r²SCAN, with Bader's analysis of the density", "program": "our DFT code", "known_error": "In our tests on over 100 crystals, our DFT code's and VASP's mean charges of an element differed by 0.01 e in the median, and by about 0.3 e at most, in perchlorates, where our DFT code's match a calculation with all the electrons."}, "notes": ["A Bader charge is not an oxidation state: in a salt it's usually smaller, and in an alloy it also counts how the atoms share the space.", "Our own script averages the atoms' charges, and gives any maximum of the density on a bond between two like atoms of a non-metal or metalloid to those atoms.", "Electrons between the atoms, as in an electride, count as an atom's unless the density has a maximum there.", "The remaining notes are on the crystal's structure and ground state.", "r²SCAN puts the magnetic metals Cr, Fe and Co too low in energy beside many of their compounds, so one that has been made can seem unstable, most of all where that element is among its competing phases.", "r²SCAN can give a metal moments that are too large, or that the real one lacks, and can choose the wrong order."], "values": {"mean_charges_e": {"Sc": 1.58, "Co": -0.01, "Ga": -1.35, "C": -1.81}, "mean_basin_volumes_Å3": {"Sc": 10.8, "Co": 15.3, "Ga": 26.1, "C": 13.0}}, "structure": {"cell": {"a": 4.509, "c": 3.738}, "sites": [["Sc", "2e", 0, 0.5, 0.5], ["Co", "1a", 0, 0, 0], ["Ga", "1c", 0.5, 0.5, 0], ["C", "1b", 0, 0, 0.5]], "relaxed_in": "r²SCAN", "starting_structure": "a calculated one from the Alexandria database"}, "ground_state": {"method": "r²SCAN", "program": "our DFT code", "energy_above_hull_meV_per_atom": 55, "magnetic_order": "antiferromagnetic"}, "run_times": {"this_property": ["Our DFT code, r²SCAN single point with Bader charges (10 atoms, 576 k-points, spin-polarised): 28 s on 16 vCPUs (AMD EPYC)."]}}